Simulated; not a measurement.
{"title": "A matched pair for the selective deposition of Mo: MoCl₅, with NMe₃ as the inhibitor, on W(110) and on Si₃N₄", "precursor": "MoCl₅ [molybdenum pentachloride]", "inhibitor": "NMe₃ [trimethylamine]", "co-reactant": "H₂ [hydrogen]", "series": ["Selective deposition: each precursor, after NMe₃ [trimethylamine], on two surfaces. The first is bare W(110), and the second is amorphous Si₃N₄ with 4.3 NH₂ and 4.3 NH per nm²", "Selective deposition: MoCl₅ [molybdenum pentachloride], after each inhibitor, on two surfaces. The first is bare W(110), and the second is amorphous Si₃N₄ with 4.3 NH₂ and 4.3 NH per nm²"], "method": "Plane-wave PAW DFT, on periodic slabs. Learned potentials quenched any glass and proposed the poses and paths, and r²SCAN+rVV10 refined the lowest, so it gives the structures, bond lengths and charges. The other functionals' energies are single points on those structures, with hybrids only where the slab has a gap. A lower pose or path may exist, and only a few sorts of first reaction were searched. On a layer those were up to three sorts at what is left of the surface, and one attack on the inhibitor.", "known_errors": "Such calculations failed our test of whether they predict a measured selectivity. A kinetic rule, which we fixed beforehand, turned their energies into a call of growth on one surface, on the other, or with no selectivity. It was right for 22 of 50 published cases (44%), where always saying “no selectivity” is right for 25. Of the 25 selective cases it got 6 and had 3 backwards, and it called 9 of the other 25 selective. Where all the functionals agreed it was right for 19 of 38. On 24 further cases it got 11, as does that same guess. This tests the slabs, the energies and that rule together, and says nothing of any one energy's accuracy. The simpler comparisons of rates that are given here weren't tested themselves, and neither they nor the methods' agreement should be read as a forecast of whether or where a film grows. Each surface is one small, ideal patch, which is taken to stay as it is. A rate is that of the most reactive site that was found, however scarce, so a face with few such sites can seem as reactive as one with many. Steps, grain boundaries, dirt, later reactions, the precursor's decomposition in the gas and the growth of nuclei are left out, so a ratio of first steps' rates isn't a film's selectivity. This method's transition states missed our check against measurements: r²SCAN+rVV10 put 18 of 19, mostly of small molecules on silicon and metals, lower against the gas than experiments do, and was off by 0.38 eV on average (76% of their mean size, or 3.7 decades in a rate at 250 °C), and rev-vdW-DF2 by 0.30 eV (59%). A second check judged r²SCAN+rVV10's mean errors by pass marks that we fixed beforehand. Its measurements are mostly of small molecules, and its desorptions mostly of weakly bound ones, near 200 K. The 55 free-energy barriers to desorption from metals were 22% off, mostly too high, which passes, but is no better than guessing one value for all (rev-vdW-DF2 was 30% off, mostly too low, and misses). Without Au and Ag r²SCAN+rVV10's error is 32%, which would miss. The 31 on bare oxides and graphite were 18% off, which passes (rev-vdW-DF2 was 29% off, and misses). The 20 prefactors of desorption were 1.5 decades off, mostly too high, which only just passes, but is no better than guessing one value for all. The 16 free-energy barriers to a first reaction on metals were 26% off, mostly too low, which misses (rev-vdW-DF2 was 26% off, mostly too low, and misses). The 14 free-energy barriers to a layer's decomposition on metals were 51% off, mostly too high, which misses, and is no better than guessing one value for all (rev-vdW-DF2 was 50% off, and misses). The worst was four times too high, in a perfect layer that left its fragments no free site, and 3 more layers gave no value. The 10 chances that a precursor reacts at a collision were 4.2 decades off, too high in 8, which misses, and is no better than guessing one value for all (rev-vdW-DF2 was 4.0 decades off, too high in 8, and misses). About half of those references are our estimates from the dose that saturates a face, whereas the calculation is for its best site. The 12 chances that H₂ or CH₄ reacts at a collision with a metal were 1.6 decades off, too high in 12, which passes (rev-vdW-DF2 was 1.0 decades off, too high in 10, and passes). The 43 full layers' densities were 27% off, which misses. On metals the outcome was right for 42 of 43 molecules that react on heating, and 18 of 27 that leave whole, which misses. Another 5 of its slowest cases hadn't ended. No rate was checked for a precursor of Mo, Ru or Hf, on a native oxide, or for any precursor on a layer. The Si₃N₄ slab isn't in its lowest form. The values here count from the slab as it was prepared, unless they say otherwise.", "definitions": "Energies are electronic ones, in eV, with no zero-point term. A binding energy, a top and a reaction energy count from the surface and the molecule apart, and are negative where they lie lower. A reaction's top is its highest saddle, or what stands in for one, and its products may lie higher still. Its barrier is that top above the whole molecule's bound state, as it's given. No barrier was searched between that state and the gas or a path's start, so the desorption barrier is taken as the binding's size. A reaction's values are those of the site where its path was followed, and its product may lie lower at another. A table of the fastest reaction's rates takes each method's own fastest at each temperature. But on a layer each reaction's way in from the gas was followed too, and gives the top where it's the harder step. A layer's loss counts from the intact layer, with any co-reactant apart. It's that of one of the better-held molecules, so a weaker one may go sooner, and the last ones later. A method that has no value for it is given r²SCAN+rVV10's in the fates. Those and the uptakes are a freshly dosed layer's, before any co-reactant. A star marks what is bound to the surface, and ·H a molecule or ligand that has taken up a hydrogen.", "rates": {"about": "Rates are by transition-state theory, from each named method's energies on r²SCAN+rVV10's structures, with a value for each temperature. The spread is the range of the methods' logarithms. rev-vdW-DF2 and optB88-vdW are close kin, so their agreement shows little. Gases are ideal, with their translation, rigid rotation, symmetry number and spin. Calculated vibrations are r²SCAN+rVV10's harmonic ones, of the whole molecule and of the surface's light atoms that it engages. A small imaginary one counts as real, and any under 50 cm⁻¹ is raised to that. Vibrations from the clean face are r²SCAN+rVV10's harmonic ones for the same sort of state without the inhibitor, so they leave out any entropy that crowding takes. Estimated vibrations come from a rule of ours, which turns a gas's rigid motions into soft vibrations and is fitted to calculated ones, so their prefactors are only typical ones. On 919 calculated states, most of them outside that fit, it misses the free energy's thermal part by 12% on average (about 13-fold in a rate at 280 °C), and by far more with bulky ligands, so it's shifted to match a like calculated state where there is one. Every site is taken to cover 0.2 nm², to match the calculated one, to ignore its neighbours and to trap each molecule that strikes it while it's empty. Desorption follows from that by detailed balance. “At once” marks a constant over kT/h, about 10¹³ s⁻¹, where this theory fails and no spread is given. A reaction's rate is how fast an unreacted site is converted for good, if that were its only reaction. A product can fall back until its by-product leaves, or until a further step uses it up, which is assumed to take a second. Only the time that a site spends unreacted is counted, so a rate can exceed that step's. A layer's group that leaves as a molecule counts as lost only once it's in the gas. An H atom that splits off an arriving molecule on a metal is assumed not to return. The rate includes the wait for a molecule, so it can't exceed the collisions, and methods that all reach that limit may still differ on the barrier. Tunnelling, other conformers and a weakly bound molecule's free gliding are left out, so the spread isn't the whole error. These are single steps on an ideal face, and not rates of growth.", "celsius": [250, 400, 550], "pressures_Pa": {"inhibitor": 100, "co-reactant": 100}}, "surfaces": {"W(110)": {"is": "bare W(110)", "work_function_eV": {"r²SCAN+rVV10": 4.99}}, "Si₃N₄": {"is": "amorphous Si₃N₄ with 4.3 NH₂ and 4.3 NH per nm²", "note": "This is one patch of 1.2 nm² of one glass, whose sites differ from each other and from other patches'. Its top has tetrahedra that share an edge, which may be unusually reactive.", "slab's_band_edges_from_the_vacuum_eV": {"r²SCAN+rVV10": {"highest_filled": -4.53, "lowest_empty": -0.76}, "HSE06-D3(BJ)": {"highest_filled": -5.15, "lowest_empty": -0.75}}}}, "precursor_on_the_clean_surfaces": {"W(110)": {"cell": "1.13 nm², 64 atoms before the gas, 3×3 k-points and 510 eV", "doubts": ["Some of these results are doubtful; see the notes after them."], "whole_molecule": {"held_by": "4 bonds between its Mo and the face's W and 6 bonds between its Cl and the face's W", "shortest_distances_Å": {"its Mo to the face's W": 2.74, "its Cl to the face's W": 2.42}, "its_most_stretched_bond": "Mo–Cl, by 18%", "bader_charge_of_the_bound_molecule_e": -1.73, "binding_energy_eV": {"r²SCAN+rVV10": -6.79, "rev-vdW-DF2": -6.19, "optB88-vdW": -6.05, "spread": "0.74 eV (11%)"}, "vibrations": "calculated", "desorption": {"log10_prefactor_per_second_at_400_C": 18.0, "log10_rate_constant_per_second": {"r²SCAN+rVV10": [-46.1, -31.8, -22.7], "rev-vdW-DF2": [-40.3, -27.3, -19.1], "optB88-vdW": [-39.0, -26.3, -18.2], "spread": [7.1, 5.5, 4.5]}}}, "fastest_reaction_by_r²SCAN+rVV10_at_400_C": {"equation": "MoCl₅ → MoCl₄* + Cl*", "doubts": ["Some of these results are doubtful; see the notes after them."], "sort": "scission of its Mo–Cl bond", "lengths_at_its_top_Å": {"Mo–Cl, parting": 2.69}, "bader_charge_of_the_gas's_atoms_at_its_end_e": -1.92, "vibrations": "calculated", "log10_prefactor_per_second_at_400_C": 12.5, "notes_on_the_results": {"doubts": ["By r²SCAN+rVV10 at 400 °C its product mostly falls back, so its rate rests on the assumed further step, and would be higher if that is quicker, as when its parts move apart on the metal or one of them desorbs."]}}, "notes_on_the_results": {"doubts": ["The search for poses also met a reacted state (MoCl₅ → MoCl₃* + Cl* + Cl*) at about -7.4 eV in r²SCAN+rVV10, below the bound molecule and every product on the surface that is given. No path to it is given, so the molecule may be held more firmly than these values and rates suggest."]}}, "Si₃N₄": {"cell": "1.16 nm², 105 atoms before the gas, 1×1 k-points and 510 eV", "doubts": ["Some of these results are doubtful; see the notes after them."], "whole_molecule": {"held_by": "1 bond between its Mo and the face's N and 2 hydrogen bonds between its Cl and the face's H", "shortest_distances_Å": {"its Mo to the face's N": 1.88, "its Cl to the face's H": 2.08}, "its_most_stretched_bond": "Mo–Cl, by 10%", "bader_charge_of_the_bound_molecule_e": -0.68, "binding_energy_eV": {"r²SCAN+rVV10": -2.49, "rev-vdW-DF2": -2.27, "optB88-vdW": -2.47, "HSE06-D3(BJ)": -2.83, "spread": "0.56 eV (22%)"}, "vibrations": "calculated", "desorption": {"log10_prefactor_per_second_at_400_C": 18.3, "log10_rate_constant_per_second": {"r²SCAN+rVV10": [-4.3, 0.8, 3.9], "rev-vdW-DF2": [-2.2, 2.4, 5.2], "optB88-vdW": [-4.1, 0.9, 4.1], "HSE06-D3(BJ)": [-7.5, -1.8]}}}, "fastest_reaction_by_r²SCAN+rVV10_at_400_C": {"equation": "N–H* + MoCl₅ → N–MoCl₄* + HCl", "sort": "exchange of its Cl with the face's N–H", "lengths_at_its_top_Å": {"N–H, parting": 3.25, "Mo–Cl, parting": 3.53, "Mo–N, forming": 1.92}, "vibrations": "calculated", "log10_prefactor_per_second_at_400_C": 12.4, "notes_on_the_results": {"doubts": ["At its path's end the HCl has given its proton to another atom, so its desorption energy includes its forming again."]}}, "other_reactions": [{"equation": "MoCl₅ → MoCl₅*, with new covalent bonds", "notes_on_the_results": {"doubts": ["At 400 °C its product mostly falls back."]}}], "notes_on_the_results": {"doubts": ["One of the face's protons moved to, or well towards, another atom under the bound molecule. The binding includes that, and no barrier to it was searched for."]}}}, "inhibitor_on_the_clean_surfaces": {"W(110)": {"cell": "1.13 nm², 64 atoms before the gas, 3×3 k-points and 510 eV", "whole_molecule": {"held_by": "1 bond between its N and the face's W", "shortest_distances_Å": {"its N to the face's W": 2.39}, "bader_charge_of_the_bound_molecule_e": 0.0, "binding_energy_eV": {"r²SCAN+rVV10": -1.43, "rev-vdW-DF2": -1.23, "optB88-vdW": -1.27, "spread": "0.20 eV (14%)"}, "vibrations": "calculated", "desorption": {"log10_prefactor_per_second_at_400_C": 16.7, "log10_rate_constant_per_second": {"r²SCAN+rVV10": [4.3, 7.1, 8.8], "rev-vdW-DF2": [6.2, 8.6], "optB88-vdW": [5.8, 8.3]}}}, "fastest_reaction_by_r²SCAN+rVV10_at_400_C": {"equation": "NMe₃ → C₃H₈N* + H*, by C–H scission", "doubts": ["Some of these results are doubtful; see the notes after them."], "sort": "scission of one of its C–H bonds", "lengths_at_its_top_Å": {"C–H, parting": 1.46}, "bader_charge_of_the_gas's_atoms_at_its_end_e": -0.98, "barrier_eV": {"r²SCAN+rVV10": 0.56, "rev-vdW-DF2": 0.57, "optB88-vdW": 0.66, "spread": "0.10 eV (18%)"}, "top_eV": {"r²SCAN+rVV10": -0.86, "rev-vdW-DF2": -0.66, "optB88-vdW": -0.6, "spread": "0.26 eV (30%)"}, "vibrations": "calculated", "log10_prefactor_per_second_at_400_C": 12.6, "notes_on_the_results": {"doubts": ["Its reaction energy is that of a lower form of the product, to which no way was calculated."]}}}, "Si₃N₄": {"cell": "1.16 nm², 105 atoms before the gas, 1×1 k-points and 510 eV", "whole_molecule": {"held_by": "1 hydrogen bond between its N and the face's H", "shortest_distances_Å": {"its N to the face's H": 2.1}, "bader_charge_of_the_bound_molecule_e": 0.0, "binding_energy_eV": {"r²SCAN+rVV10": -0.56, "rev-vdW-DF2": -0.52, "optB88-vdW": -0.65, "HSE06-D3(BJ)": -0.62, "ωB97M-V": -0.6, "spread": "0.13 eV (23%)"}, "vibrations": "calculated", "desorption": {"log10_prefactor_per_second_at_400_C": 15.5, "log10_rate_constant_per_second": {"r²SCAN+rVV10": [11.4, 12.4, 12.9], "rev-vdW-DF2": [11.9, 12.7, 13.2], "optB88-vdW": [10.6, 11.7, 12.4], "HSE06-D3(BJ)": [10.9, 12.0, 12.6], "ωB97M-V": [11.1, 12.1, 12.7], "spread": [1.0, 0.8]}}}, "fastest_reaction_by_r²SCAN+rVV10_at_400_C": {"equation": "NMe₃ → C₃H₉N*, with new covalent bonds, with further changes of bonds", "doubts": ["Some of these results are doubtful; see the notes after them."], "sort": "a reaction in which the face's N–Si bond parts", "lengths_at_its_top_Å": {"N–Si, parting": 2.61, "N–Si, forming": 2.3}, "bader_charge_of_the_gas's_atoms_at_its_end_e": 0.01, "barrier_eV": {"r²SCAN+rVV10": 1.23, "rev-vdW-DF2": 1.25, "optB88-vdW": 1.24, "HSE06-D3(BJ)": 1.33, "ωB97M-V": 1.24, "spread": "0.10 eV (8%)"}, "top_eV": {"r²SCAN+rVV10": 0.66, "rev-vdW-DF2": 0.73, "optB88-vdW": 0.59, "HSE06-D3(BJ)": 0.71, "ωB97M-V": 0.64, "spread": "0.14 eV (21%)"}, "vibrations": "calculated", "log10_prefactor_per_second_at_400_C": 11.2, "notes_on_the_results": {"doubts": ["By r²SCAN+rVV10 at 400 °C its product mostly falls back, so its rate rests on the assumed further step, and would be higher if that is quicker.", "Bonds other than its own changed too, and the energies include that."]}}}}, "inhibitor_layers": {"Si₃N₄": {"no_layer": "No layer was built, since by r²SCAN+rVV10 the whole molecule leaves within a second even at 100 °C, and no reaction that was found would leave a lasting product within an hour at 1 kPa and up to 400 °C."}}, "precursor_on_a_full_layer": {"W(110)": {"cell": "1.48 nm², with 144 atoms in the slab and its layer, 2×2 k-points and a cutoff of 510 eV", "not_searched": ["No further reaction was searched, since in the learned potential the precursor reacts freely with the face itself."], "whole_molecule": {"held_by": "bonding of its Mo to the face's W, bonding of its Cl to the face's W and bonding of its Mo to an inhibitor's N", "shortest_distances_Å": {"its Cl to the face's W": 2.43, "its Mo to the face's W": 2.73}, "height_of_its_Mo_above_the_undisturbed_layer's_highest_heavy_atom_Å": -0.8, "bader_charge_of_the_bound_molecule_e": -2.03, "binding_energy_eV": {"r²SCAN+rVV10": -3.75, "rev-vdW-DF2": -3.42, "optB88-vdW": -3.5, "spread": "0.33 eV (9%)"}, "vibrations": "estimated", "desorption": {"log10_prefactor_per_second_at_400_C": 18.7, "log10_rate_constant_per_second": {"r²SCAN+rVV10": [-16.7, -8.8, -3.8], "rev-vdW-DF2": [-13.6, -6.4, -1.8], "optB88-vdW": [-14.3, -7.0, -2.3], "spread": [3.1, 2.4, 2.0]}}}, "fastest_reaction_by_r²SCAN+rVV10_at_400_C": {"equation": "MoCl₅ → MoCl₄* + Cl*", "doubts": ["Some of these results are doubtful; see the notes after them."], "sort": "scission of its Mo–Cl bond", "lengths_at_its_top_Å": {"Mo–Cl, parting": 3.1}, "barrier_eV": {"r²SCAN+rVV10": 0.27, "rev-vdW-DF2": 0.28, "optB88-vdW": 0.25, "spread": "0.03 eV (11%)"}, "top_eV": {"r²SCAN+rVV10": -3.48, "rev-vdW-DF2": -3.15, "optB88-vdW": -3.25, "spread": "0.33 eV (9%)"}, "reaction_energy_eV": {"r²SCAN+rVV10": -3.55, "rev-vdW-DF2": -3.06, "optB88-vdW": -3.21, "spread": "0.49 eV (14%)"}, "vibrations": "from the clean face and estimated", "log10_prefactor_per_second_at_400_C": 13.2, "notes_on_the_results": {"doubts": ["By r²SCAN+rVV10 at 400 °C its product mostly falls back, so its rate rests on the assumed further step, and would be higher if that is quicker."]}}, "log10_rate_of_the_fastest_reaction_per_site_per_second": {"r²SCAN+rVV10": [-1.0, -0.6], "rev-vdW-DF2": [-3.1, -2.2], "optB88-vdW": [-2.4, -1.7, -1.2]}}}, "precursor_on_a_layer_with_one_molecule_missing": {"W(110)": {"cell": "1.48 nm², with 132 atoms in the slab and its layer, 2×2 k-points and a cutoff of 510 eV", "not_searched": ["No further reaction was searched, since in the learned potential the precursor reacts freely with the face itself."], "whole_molecule": {"held_by": "bonding of its Mo to the face's W and bonding of its Cl to the face's W", "shortest_distances_Å": {"its Cl to the face's W": 2.39, "its Mo to the face's W": 2.59}, "height_of_its_Mo_above_the_undisturbed_layer's_highest_heavy_atom_Å": -0.8, "bader_charge_of_the_bound_molecule_e": -1.85, "binding_energy_eV": {"r²SCAN+rVV10": -4.7, "rev-vdW-DF2": -4.07, "optB88-vdW": -4.12, "spread": "0.63 eV (13%)"}, "vibrations": "estimated", "desorption": {"log10_prefactor_per_second_at_400_C": 18.7, "log10_rate_constant_per_second": {"r²SCAN+rVV10": [-25.9, -15.9, -9.6], "rev-vdW-DF2": [-19.8, -11.2, -5.8], "optB88-vdW": [-20.3, -11.6, -6.1], "spread": [6.1, 4.7, 3.8]}}}, "fastest_reaction_by_r²SCAN+rVV10_at_400_C": {"equation": "MoCl₅ → MoCl₄* + Cl*, where the product has changes beyond this equation (1 more Cl parted from the Mo)", "doubts": ["Some of these results are doubtful; see the notes after them."], "sort": "scission of its Mo–Cl bond", "lengths_at_its_top_Å": {"Mo–Cl, parting": 3.15}, "barrier_eV": {"r²SCAN+rVV10": 0.04, "rev-vdW-DF2": -0.09, "optB88-vdW": -0.08, "spread": "0.13 eV"}, "top_eV": {"r²SCAN+rVV10": -4.66, "rev-vdW-DF2": -4.16, "optB88-vdW": -4.2, "spread": "0.50 eV (11%)"}, "reaction_energy_eV": {"r²SCAN+rVV10": -5.76, "rev-vdW-DF2": -5.27, "optB88-vdW": -5.36, "spread": "0.49 eV (9%)"}, "vibrations": "from the clean face and estimated", "log10_prefactor_per_second_at_400_C": 13.2, "notes_on_the_results": {"doubts": ["Its saddle wasn't followed down to the reactants and the products.", "Other bonds changed too, or an inhibitor was pushed up, and the energies include that."]}}, "log10_rate_of_the_fastest_reaction_per_site_per_second": {"r²SCAN+rVV10": [4.1, 4.1, 4.0], "rev-vdW-DF2": [4.1, 4.1, 4.0], "optB88-vdW": [4.1, 4.1, 4.0], "spread": [0.0, 0.0, 0.0]}}}, "comparison": {"about": "These are calculated steps on ideal slabs, and no forecast of whether or where a film grows, even where the methods agree. A rule that we built on such steps called 22 of 50 published cases of selective deposition rightly (44%), where always saying “no selectivity” gets 25. What follows comes from the same states as the rates above. The precursor's uptake is how often an empty site gains it for at least a second. Where the bound molecule stays that long, every collision is assumed to count, less any that a calculated saddle before that state turns back. Otherwise it's the collisions times the chance of its likeliest reaction that leaves its central atom there. It has a range where a product can fall back or carry that atom off, or where the whole molecule, if it ignored its neighbours, would fill most sites but leaves within a second, as the further step that uses that state up takes a second or no time. Where r²SCAN+rVV10 has a by-product leave within that second, its calculated exit is the further step, and gives no range. By our own criterion the inhibitor stays where a lone molecule takes the layer's form within 100 s at 100 Pa, and then can't return to the gas within a second. A form that loses an H to a metal, or an acidic one to a bare metallic nitride's N or a metal's adsorbed O (whose hop to the metal is assumed), stays instead unless it's over 0.2 eV uphill in free energy, with that H adsorbed or gone as H₂ at 0.1 Pa, and always where we lack the H's energy. The layer is then taken to be complete, unless heat removes one of its molecules, or takes one over the top of a scission on a metal (other than a β hydrogen's), within a second, which may only thin it, and the precursor then has no rate. Nor has it where a form that wouldn't last crosses such a top, or loses one of two fragments other than H, sooner than it returns to the gas. Otherwise, where no form stays the surface is taken to be clean, though a few molecules may still break there, and where only another form does, whose layer wasn't calculated, the precursor has no rate. A layer is full by our own cut-off on what a further molecule gains, and a missing molecule's site is as it was before the inhibitor came. Further bonds, cross-links and reactions of a molecule's leftover ligands are left out, and only a few sorts of loss were searched. A form that has given off a by-product is assumed not to return, though on a hydroxylated oxide it might, by taking a neighbouring OH's proton.", "the_inhibitor's_fate": {"W(110)": {"note": "These leave out its decomposition, which has no calculated rate.", "r²SCAN+rVV10": ["stays unless it decomposes", "stays but may not fill its layer", "stays but may not fill its layer"], "rev-vdW-DF2": ["stays but may not fill its layer", "stays but may not fill its layer", "stays but may not fill its layer"], "optB88-vdW": ["stays but may not fill its layer", "stays but may not fill its layer", "stays but may not fill its layer"]}, "Si₃N₄": {"r²SCAN+rVV10": ["doesn't stay", "doesn't stay", "doesn't stay"], "rev-vdW-DF2": ["doesn't stay", "doesn't stay", "doesn't stay"], "optB88-vdW": ["doesn't stay", "doesn't stay", "doesn't stay"], "HSE06-D3(BJ)": ["doesn't stay", "doesn't stay", "doesn't stay"], "ωB97M-V": ["doesn't stay", "doesn't stay", "doesn't stay"]}}, "log10_of_the_precursor's_uptake_on_W(110)_over_that_on_Si₃N₄": {"without the inhibitor": {"r²SCAN+rVV10": [0.0, 0.1, 0.5], "rev-vdW-DF2": [0.0, 0.5, "0.4 to 1.4"], "optB88-vdW": [0.0, 0.0]}}, "at_400_C": {"the inhibitor": "By r²SCAN+rVV10, on W(110) the inhibitor stays but may not fill its layer, and on Si₃N₄ it doesn't stay. On W(110) H₂ may remove the layer quickly, but that step has no sound rate. On W(110) the full layer's free energy is about 0.3 eV a cell above that of 4 of its 5 molecules, with its by-product at 0.1 Pa, so it may not fill. On W(110) no rate is given for the layer's loss by heat.", "without the inhibitor": "By r²SCAN+rVV10, on W(110) the precursor binds by 6.8 eV and stays, and is assumed to be taken up at every collision, which is an upper limit, as any barrier on its way in is left out. On Si₃N₄ the precursor is taken up by reacting (N–H* + MoCl₅ → N–MoCl₄* + HCl), at about 10^4 s⁻¹. On Si₃N₄ that uptake is an empty site's, but most sites hold the whole molecule, and so react at about 10^2 s⁻¹. Its calculated uptake is within tenfold on the two by all 3 methods. It's over 1 s⁻¹ on both by all 3 methods."}}, "run_times": {"about": "Measured hours of all the calculations that this pair draws on, most of which other records share. A card is a GPU.", "programs": ["dft", "dft", "PET-MAD-S 1.6.0", "simple-dftd3 1.7"], "r²SCAN+rVV10": {"core_hours": 1415.03}, "rev-vdW-DF2": {"core_hours": 140.35}, "optB88-vdW": {"core_hours": 137.62}, "HSE06-D3(BJ)": {"core_hours": 0.12, "card_hours": 0.08}, "ωB97M-V": {"core_hours": 0.2, "card_hours": 0.03}, "searches, and other runs": {"core_hours": 239.14, "card_hours": 0.11}}}